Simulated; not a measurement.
{"formula": "Fe3(PO4)2·8H2O", "space_group": "C2/m", "property": "a calculation that gave no result", "of": {"calculation": "magnetocrystalline anisotropy", "settings": {"functional": "r2SCAN", "self-consistent": false}}, "method": {"name": "magnetocrystalline anisotropy, for the crystal as relaxed in r²SCAN+U+rVV10 (U = 2.5 eV on Fe)", "program": "dft"}, "notes": ["The remaining notes are on the crystal's structure and ground state.", "In our tests on oxides, the gap in r²SCAN with a U missed measured ones by 0.5 eV on average, and was about as often too wide as too narrow.", "r²SCAN+U+rVV10 can choose the wrong magnetic order, or give one to a crystal that really has none."], "caution": "The crystal's structure or ground state is in some doubt; see the notes after the results.", "structure": {"cell": {"a": 10.027, "b": 13.078, "c": 4.693, "beta": 104.25}, "sites": [["Fe", "2a", 0, 0, 0], ["Fe", "4g", 0, 0.3862, 0], ["H", "8j", 0.0399, 0.2137, 0.2894], ["H", "8j", 0.1295, 0.0845, 0.6343], ["H", "8j", 0.1317, 0.2971, 0.49], ["H", "8j", 0.1905, 0.1318, 0.9463], ["P", "4i", 0.3135, 0, 0.3753], ["O", "4i", 0.1563, 0, 0.3676], ["O", "4i", 0.3919, 0, 0.6985], ["O", "8j", 0.103, 0.1196, 0.7984], ["O", "8j", 0.1045, 0.2695, 0.29], ["O", "8j", 0.157, 0.4014, 0.7803]], "relaxed_in": "r²SCAN+U+rVV10 (U = 2.5 eV on Fe)", "starting_structure": "a measured one from the Crystallography Open Database"}, "ground_state": {"method": "r²SCAN+U+rVV10", "program": "dft", "energy_above_hull_meV_per_atom": 0, "magnetic_order": "ferrimagnetic", "kind_of_order_is_decided_in_this_method": false}, "notes_on_the_results": {"notes": ["The anisotropy is not settled, since the spins' response to spin–orbit coupling comes out unstable. An unstable response may be the method's fault, or the calculated collinear order may be no minimum.", "The remaining notes are on the crystal's structure and ground state.", "The magnetic order is undecided, since the lowest states are too close to rank with confidence.", "In rougher runs, whose k-points may differ, another magnetic order has nearly the lowest one's energy, and a gap in r²SCAN+U+rVV10 that is about 0.4 eV narrower."]}, "run_times": {"this_calculation": ["r²SCAN single point with force-theorem magnetic anisotropy, stopped by an error, 3 runs (37 atoms, 36 k-points, spin-polarised): 2.1 to 3.6 min each on 16 vCPUs (AMD EPYC), summing to 8.2 min."]}}